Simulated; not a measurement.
{"material": "amorphous SiO₂/largely crystalline HfO₂ with an oxide layer of Te, at 10.9×10¹⁴ cations/cm²", "family": "thinner and thicker dipole layers between amorphous silica and largely crystalline hafnia", "design": {"dopant": "Te", "codopant": null, "share": 50, "cations": 12}, "added_cations_1e14_per_cm2": {"Te": 10.88}, "method": "Learned potentials made this structure. NEP89 quenched the two films, and PET-MAD relaxed them, and then, with every mass set to 25 u, melted the middle of the stack at 5000 K, held it at 3200 K for 4.5 ps, cooled it to 1400 K in 9 ps and then to 100 K, and relaxed it. r²SCAN at 500 eV (PAW, Γ point, dipole correction) then relaxed it for up to 12 steps, towards 0.12 eV/Å. Atoms tagged 0 stayed where the potentials put them, and those tagged 2 moved as one body. The undoped stacks' and crystalline oxides' values were calculated beforehand in the DFT code, with the same PAW files. A threshold shift is the vacuum step of a blank, which is the same stack with a layer of HfO₂, less this stack's. The blank's layer has as many cations as this one. What HSE06 adds to the blank is taken from a blank with eight. No cell was tested for whether bonds still join the silica to the hafnia.", "check_against_measurements": "At this dose the method failed its check. With La, Al and Y, mean shifts from the blank were 0.37 V off, where predicting no shift gives 0.29, though the three came out in the measured order. From the stack with no layer, which wasn't the check's zero, they were 0.20 V off. The measured values were interpolated or scaled from other doses, and the other elements and quantities are unchecked at this one. No measured shift was compared for Te.", "limits": "There is no silicon channel, gate metal or fixed charge, and the layer was put at the interface by hand. The potentials have no explicit long-range electrostatics. PET-MAD's energies favour large dipoles more than r²SCAN's do, so it probably exaggerates differences between layers. The slab's free faces can set its gap. The melt's height is fixed by an assumed volume for each oxide, which the added thickness mostly repeats.", "note": "This is one small glass. Its step scatters from glass to glass by 0.6 to 1.2 V, depending on the layer, so only the mean of many is a prediction. A state's shares are as the DFT code divides it among the atoms, and another division would give other shares.", "zero_of_the_shifts": "The blank only adds HfO₂ to HfO₂, which should shift nothing, yet its vacuum step lies 0.41 ± 0.05 V from that of the stack with no layer, for an unknown cause. So the zero of these shifts is unsure by about that much, and those from the blank were mostly more negative than the measured ones.", "threshold_shift_of_all_cells_V": {"mean": -0.941, "standard_error": 0.08, "cells": 128, "mean_from_the_stack_with_no_layer": -0.531}, "r2SCAN": {"vacuum_step_hafnia_less_silica_eV": -0.285, "slab_gap_eV": 2.837, "highest_filled_state_shares": {"O": 0.75, "Si": 0.0, "Hf": 0.04, "Te": 0.21}, "lowest_empty_state_shares": {"O": 0.46, "Si": 0.01, "Hf": 0.03, "Te": 0.5}, "threshold_shift_V": -0.858, "largest_force_left_eV_per_angstrom": 0.083, "dopants": {"Te": {"effective_coordination_number": 3.2, "oxygen_bond_angstrom": 1.923, "share_of_its_oxygens_on_Si": 0.21, "share_of_its_oxygens_on_Hf": 0.59}}, "Si_O_Si_bridges": 44, "oxygens_on_one_Si": 8, "O_O_bonds": 0}, "structure_from_the_learned_potentials": {"cell_angstrom": [10.5, 10.5, 32.0], "elements": "O O O O O O Si O Si Si Si O O O O O Si Si Si O O O O O O Si Si Si O O O Si O O O O Si O O O O Si O O O O Si Si O O Si Si O O Si O O O O O Si Si Si Si O O O Si O O O Si O O Hf O O Hf O Hf O O O Hf O Hf O O O O Hf O Hf Hf Hf Hf O O O O O O Hf O O O Hf O Hf O O O O Hf O O Hf Hf O O O Hf O O Hf O Hf O O O Hf Hf O O O Hf Hf O O O O Hf O O Te O Te O O O Te O Te Te O O Te O O Te O O O O O O O O O O O O Te Te Te O Te O O Te", "tags": "101110011011010001010010011000100001011110010000100011110011111001010101211122122221221112212111211211222111121122221212211221122111221221112221111111111111111111111111111111111111", "positions_angstrom": [[7.901, 2.612, 9.917], [5.072, 6.774, 6.58], [6.419, 4.774, 9.205], [7.555, 4.622, 11.452], [0.15, 8.395, 12.03], [7.881, 7.636, 6.242], [1.552, 8.604, 6.585], [6.352, 8.583, 10.975], [4.845, 5.191, 9.577], [4.148, 9.952, 6.417], [8.463, 0.532, 13.556], [9.33, 8.769, 16.777], [2.979, 3.093, 6.487], [3.713, 0.584, 10.447], [3.766, 5.393, 8.309], [9.77, 1.144, 8.674], [4.413, 2.364, 6.718], [5.442, 1.473, 13.528], [8.202, 1.289, 9.078], [4.819, 6.57, 10.43], [1.189, 4.68, 8.068], [5.832, 3.13, 6.41], [1.859, 10.43, 12.279], [2.469, 7.542, 7.449], [9.342, 5.638, 5.521], [4.671, 6.082, 14.024], [3.446, 10.269, 11.826], [9.357, 4.074, 5.968], [6.7, 7.83, 8.434], [0.802, 9.751, 7.448], [0.68, 6.589, 10.201], [0.252, 5.694, 8.93], [4.373, 0.968, 5.87], [9.897, 6.681, 7.929], [2.63, 5.498, 5.986], [8.746, 7.863, 10.24], [3.447, 0.871, 8.871], [0.801, 6.575, 14.87], [0.532, 9.998, 10.114], [4.169, 4.082, 10.556], [9.522, 6.226, 12.322], [7.42, 2.819, 6.69], [1.883, 1.278, 8.688], [5.397, 7.142, 13.012], [0.444, 3.66, 5.88], [4.423, 2.023, 8.307], [1.805, 4.212, 6.612], [0.62, 0.262, 8.688], [9.061, 1.63, 14.595], [3.784, 10.035, 8.01], [9.432, 7.019, 6.389], [6.34, 7.835, 6.856], [4.392, 0.317, 13.014], [9.382, 4.878, 9.59], [7.395, 8.658, 9.732], [5.866, 5.247, 14.841], [8.34, 2.939, 5.282], [7.462, 1.465, 7.623], [2.007, 2.29, 17.8], [3.781, 8.694, 11.616], [3.893, 3.753, 12.116], [9.972, 7.24, 11.128], [5.091, 7.728, 11.513], [3.541, 6.37, 7.035], [8.438, 3.956, 7.366], [7.708, 10.271, 9.55], [2.795, 9.296, 5.712], [7.879, 4.261, 9.875], [5.598, 9.187, 6.292], [9.601, 0.305, 12.332], [0.24, 7.899, 5.846], [0.377, 9.962, 11.726], [7.866, 3.103, 24.7], [10.356, 0.751, 18.563], [8.015, 6.575, 22.584], [6.718, 8.268, 22.184], [7.866, 10.104, 24.7], [4.027, 1.349, 25.197], [8.23, 0.644, 17.34], [1.362, 6.598, 26.292], [7.91, 1.351, 26.657], [10.394, 6.6, 24.898], [10.393, 3.1, 24.9], [4.932, 1.116, 20.529], [2.657, 4.849, 26.668], [1.362, 3.098, 26.293], [9.164, 8.371, 23.003], [1.284, 1.806, 22.78], [9.11, 1.332, 23.016], [7.909, 4.85, 26.655], [6.617, 3.097, 26.287], [3.76, 10.084, 21.361], [9.28, 4.849, 25.185], [2.84, 3.143, 22.554], [8.984, 9.576, 18.668], [2.255, 10.428, 22.671], [0.216, 1.348, 26.713], [9.129, 4.874, 23.087], [0.497, 2.756, 20.334], [5.47, 1.348, 26.718], [1.705, 7.098, 20.779], [3.314, 8.82, 18.949], [1.363, 10.097, 26.293], [0.215, 4.85, 26.714], [2.616, 6.602, 24.711], [5.932, 2.955, 20.374], [10.232, 3.099, 22.249], [8.785, 9.743, 20.707], [1.758, 7.462, 18.728], [10.392, 10.098, 24.901], [2.988, 5.837, 18.32], [3.807, 1.403, 23.143], [5.14, 10.098, 24.905], [6.616, 6.597, 26.286], [2.657, 1.352, 26.669], [5.469, 8.347, 26.718], [0.078, 8.499, 21.364], [9.28, 1.349, 25.185], [3.327, 2.43, 20.708], [2.615, 3.103, 24.71], [7.867, 6.602, 24.7], [2.381, 6.519, 22.637], [9.284, 6.706, 20.926], [2.657, 8.351, 26.667], [4.029, 8.348, 25.195], [3.939, 7.854, 22.838], [5.001, 8.404, 21.196], [5.469, 4.848, 26.718], [7.909, 8.35, 26.654], [3.775, 4.929, 23.011], [7.945, 10.222, 22.477], [3.502, 1.801, 16.455], [0.215, 8.347, 26.715], [5.14, 3.098, 24.905], [8.005, 7.722, 18.77], [6.617, 10.097, 26.287], [9.28, 8.348, 25.184], [6.412, 0.771, 21.883], [4.552, 1.018, 18.384], [5.206, 1.803, 15.095], [5.141, 6.597, 24.903], [4.027, 4.848, 25.196], [2.615, 10.104, 24.711], [5.708, 9.741, 19.719], [8.839, 4.526, 12.875], [4.468, 3.613, 16.976], [0.222, 4.837, 16.209], [0.286, 4.086, 14.339], [0.367, 9.196, 14.662], [2.376, 3.135, 12.231], [8.814, 6.084, 19.139], [0.179, 8.643, 19.243], [2.079, 7.993, 14.975], [1.499, 1.417, 19.464], [1.384, 8.382, 22.936], [1.281, 4.54, 22.414], [4.676, 9.624, 17.894], [3.43, 10.31, 16.482], [0.078, 6.103, 18.443], [4.506, 5.152, 19.132], [0.87, 10.286, 21.264], [10.032, 3.356, 12.06], [6.987, 1.077, 13.096], [2.3, 2.374, 14.959], [1.85, 8.002, 16.812], [9.049, 5.575, 16.057], [5.96, 5.552, 17.777], [8.559, 3.232, 21.04], [8.176, 9.601, 14.267], [4.876, 6.729, 20.098], [5.062, 2.78, 12.632], [9.648, 3.154, 16.878], [9.3, 8.182, 15.02], [6.158, 4.179, 16.4], [9.826, 1.292, 16.557], [3.873, 5.07, 13.053], [1.053, 2.501, 13.479], [6.754, 5.313, 21.665], [3.706, 6.712, 15.129], [6.92, 3.395, 21.931]]}, "structure_after_r2SCAN": {"cell_angstrom": [10.5, 10.5, 32.0], "elements": "O O O O O O Si O Si Si Si O O O O O Si Si Si O O O O O O Si Si Si O O O Si O O O O Si O O O O Si O O O O Si Si O O Si Si O O Si O O O O O Si Si Si Si O O O Si O O O Si O O Hf O O Hf O Hf O O O Hf O Hf O O O O Hf O Hf Hf Hf Hf O O O O O O Hf O O O Hf O Hf O O O O Hf O O Hf Hf O O O Hf O O Hf O Hf O O O Hf Hf O O O Hf Hf O O O O Hf O O Te O Te O O O Te O Te Te O O Te O O Te O O O O O O O O O O O O Te Te Te O Te O O Te", "tags": "101110011011010001010010011000100001011110010000100011110011111001010101211122122221221112212111211211222111121122221212211221122111221221112221111111111111111111111111111111111111", "positions_angstrom": [[7.909, 2.614, 9.909], [5.072, 6.774, 6.58], [6.484, 4.806, 9.188], [7.645, 4.597, 11.477], [0.192, 8.428, 12.002], [7.881, 7.636, 6.242], [1.552, 8.604, 6.585], [6.379, 8.624, 10.94], [4.901, 5.212, 9.528], [4.148, 9.952, 6.417], [8.664, 0.632, 13.493], [9.833, 8.936, 16.598], [2.979, 3.093, 6.487], [3.798, 0.587, 10.418], [3.766, 5.393, 8.309], [9.77, 1.144, 8.674], [4.413, 2.364, 6.718], [5.675, 1.454, 13.32], [8.202, 1.289, 9.078], [4.865, 6.595, 10.353], [1.189, 4.68, 8.068], [5.832, 3.13, 6.41], [1.995, 10.448, 12.228], [2.469, 7.542, 7.449], [9.342, 5.638, 5.521], [4.887, 6.02, 13.934], [3.569, 10.264, 11.791], [9.357, 4.074, 5.968], [6.7, 7.83, 8.434], [0.802, 9.751, 7.448], [0.703, 6.614, 10.169], [0.252, 5.694, 8.93], [4.373, 0.968, 5.87], [9.897, 6.681, 7.929], [2.63, 5.498, 5.986], [8.771, 7.875, 10.216], [3.447, 0.871, 8.871], [1.09, 6.738, 14.774], [0.607, 9.974, 10.09], [4.243, 4.086, 10.46], [9.567, 6.249, 12.281], [7.42, 2.819, 6.69], [1.883, 1.278, 8.688], [5.501, 7.124, 12.906], [0.444, 3.66, 5.88], [4.423, 2.023, 8.307], [1.805, 4.212, 6.612], [0.62, 0.262, 8.688], [9.169, 1.804, 14.492], [3.784, 10.035, 8.01], [9.432, 7.019, 6.389], [6.34, 7.835, 6.856], [4.582, 0.272, 12.943], [9.41, 4.867, 9.578], [7.422, 8.666, 9.714], [6.188, 5.32, 14.692], [8.34, 2.939, 5.282], [7.462, 1.465, 7.623], [2.495, 2.538, 17.55], [3.824, 8.677, 11.565], [4.048, 3.692, 12.004], [10.01, 7.276, 11.105], [5.141, 7.732, 11.45], [3.541, 6.37, 7.035], [8.438, 3.956, 7.366], [7.728, 10.269, 9.521], [2.795, 9.296, 5.712], [7.914, 4.261, 9.887], [5.598, 9.187, 6.292], [9.791, 0.407, 12.274], [0.24, 7.899, 5.846], [0.507, 9.986, 11.71], [8.663, 3.298, 24.398], [10.924, 0.914, 18.288], [8.768, 6.77, 22.306], [7.465, 8.456, 21.875], [8.662, 10.299, 24.399], [4.824, 1.544, 24.896], [8.677, 0.789, 17.27], [2.159, 6.794, 25.991], [8.706, 1.546, 26.356], [11.191, 6.796, 24.597], [11.19, 3.295, 24.599], [5.625, 1.298, 20.227], [3.453, 5.044, 26.367], [2.159, 3.294, 25.991], [9.921, 8.547, 22.724], [2.03, 1.997, 22.504], [9.864, 1.52, 22.72], [8.706, 5.046, 26.354], [7.413, 3.293, 25.986], [4.504, 10.248, 21.062], [10.076, 5.045, 24.883], [3.579, 3.335, 22.26], [9.549, 9.708, 18.495], [3.009, 10.631, 22.38], [1.013, 1.544, 26.412], [9.893, 5.076, 22.788], [1.148, 2.918, 20.064], [6.266, 1.543, 26.417], [2.409, 7.28, 20.499], [3.974, 8.968, 18.649], [2.159, 10.293, 25.992], [1.012, 5.045, 26.413], [3.412, 6.797, 24.41], [6.613, 3.156, 20.093], [10.94, 3.283, 21.98], [9.523, 9.915, 20.494], [2.388, 7.646, 18.468], [11.189, 10.294, 24.6], [3.616, 6.025, 18.032], [4.584, 1.598, 22.817], [5.937, 10.294, 24.604], [7.413, 6.793, 25.985], [3.454, 1.547, 26.368], [6.266, 8.543, 26.416], [0.818, 8.692, 21.102], [10.076, 1.544, 24.884], [3.984, 2.558, 20.4], [3.411, 3.298, 24.408], [8.664, 6.798, 24.398], [3.142, 6.705, 22.351], [10.025, 6.871, 20.648], [3.454, 8.546, 26.365], [4.825, 8.544, 24.894], [4.713, 8.02, 22.51], [5.757, 8.584, 20.883], [6.266, 5.044, 26.416], [8.705, 8.545, 26.353], [4.544, 5.112, 22.696], [8.664, 10.42, 22.226], [3.934, 1.966, 16.221], [1.012, 8.543, 26.413], [5.937, 3.294, 24.604], [8.597, 7.847, 18.621], [7.413, 10.293, 25.986], [10.077, 8.544, 24.883], [7.142, 0.919, 21.55], [5.109, 1.193, 18.115], [5.567, 1.926, 14.853], [5.938, 6.793, 24.602], [4.824, 5.044, 24.895], [3.411, 10.3, 24.409], [6.405, 9.923, 19.353], [9.008, 4.51, 12.831], [4.998, 3.708, 16.794], [0.622, 4.97, 16.097], [0.579, 4.208, 14.207], [0.738, 9.307, 14.435], [2.514, 3.122, 12.077], [9.434, 6.22, 18.93], [0.803, 8.802, 18.976], [2.441, 8.082, 14.754], [2.092, 1.585, 19.176], [2.151, 8.584, 22.653], [2.037, 4.725, 22.105], [5.269, 9.831, 17.578], [3.92, 10.491, 16.267], [0.68, 6.251, 18.174], [5.074, 5.317, 18.91], [1.625, 10.473, 20.961], [10.209, 3.417, 11.962], [7.197, 1.035, 12.891], [2.67, 2.503, 14.74], [2.318, 8.247, 16.569], [9.444, 5.716, 16.05], [6.538, 5.616, 17.558], [9.24, 3.416, 20.791], [8.483, 9.71, 14.247], [5.54, 6.892, 19.811], [5.231, 2.669, 12.343], [10.032, 3.31, 16.776], [9.69, 8.301, 14.882], [6.667, 4.254, 16.195], [10.201, 1.465, 16.41], [4.12, 4.937, 13.019], [1.278, 2.573, 13.423], [7.509, 5.521, 21.356], [3.89, 6.643, 15.009], [7.602, 3.612, 21.64]]}, "run_times": ["melt and quench of 2 cells with the learned potential PET-MAD, 64 runs (180 atoms): 2,871 to 10,060 s each on 4 vCPUs (AMD EPYC, Intel Xeon).", "r²SCAN relaxation, 128 runs (180 atoms): 181 to 1,734 s each on 16 vCPUs (AMD EPYC, Intel Xeon).", "HSE06 single point, 4 runs (180 atoms): 1,315 to 2,470 s each on 16 vCPUs (Intel Xeon)."]}